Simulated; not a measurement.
{"formula": "Rb2TaSCl5", "space_group": "I4mm", "property": "effective masses", "method": {"name": "r²SCAN+rVV10 without spin–orbit coupling or phonons, as the bare bands' conductivity masses, averaged over each edge's carriers at 300 K", "program": "The DFT code and BoltzTraP2 26.3.1", "known_error": "In our tests against HSE06 with spin–orbit coupling, r²SCAN's mean masses were 8% off for the electrons of 12 semiconductors and 13% off for the holes of nine, which were mostly too light."}, "notes": ["A carrier's mass is the harmonic mean over directions.", "The distance to the next band is the least at one k-point, among the states within 0.1 eV of the edge.", "Spin–orbit coupling on its heavy atoms can change the masses markedly.", "Spin–orbit coupling splits a degenerate valence top, and can make the holes' density-of-states mass lighter.", "Values are capped at 50 mₑ. A heavier mass is only rough, and the interpolation's noise can make it far too light.", "Coordinates of k are in the reciprocal axes of the conventional cell.", "The remaining notes are on the crystal's structure and ground state.", "The gap of a halide in r²SCAN+rVV10 is typically 25 to 35% too narrow, by our tests."], "structure": {"cell": {"a": 6.941, "c": 10.216}, "sites": [["Rb", "4b", 0, 0.5, 0], ["Ta", "2a", 0, 0, 0.2285], ["S", "2a", 0, 0, 0.0129], ["Cl", "2a", 0, 0, 0.4825], ["Cl", "8c", 0.2429, 0.2429, 0.2538]], "relaxed_in": "r²SCAN+rVV10", "starting_structure": "a calculated one from the Alexandria database"}, "values": {"electron_mass_mₑ": 1.8, "electron_masses_by_direction_mₑ": {"in the ab plane": 1.2, "along c": "over 50"}, "electron_density_of_states_mass_mₑ": 4.0, "effective_density_of_conduction_states_at_300_K_per_cm3": 2e+20, "conduction_bottom_at": "zone-boundary point k = (0, 0, 1)", "distance_to_the_next_conduction_band_eV": 0.53, "hole_mass_mₑ": 1.9, "hole_masses_by_direction_mₑ": {"in the ab plane": 3.1, "along c": 1.1}, "hole_density_of_states_mass_mₑ": 4.2, "effective_density_of_valence_states_at_300_K_per_cm3": 2.1e+20, "valence_top_at": "Γ", "distance_to_the_next_valence_band_eV": 0.0}, "ground_state": {"method": "r²SCAN+rVV10", "program": "dft", "energy_above_hull_meV_per_atom": 0, "magnetic_order": "none"}, "notes_on_the_results": {"notes": ["Electrons, whose edge lies at the zone-boundary point k = (0, 0, 1): 1.22 mₑ in the ab plane and 430 along c, with a harmonic mean of 1.82. Their density-of-states mass, with all bands and valleys, is 4.00 mₑ. At the edge's own wavevector, the next band lies 1.14 eV higher. Among the states within 0.1 eV of the edge, that vertical distance falls to about 0.53 eV.", "Two bands meet at the valence top, to within 5 meV."]}, "run_times": {"this_property": ["r²SCAN+rVV10 single point with band energies, 2 runs (9 atoms, 75 k-points): 5 s (bands at 1 k-point) and 11 s (bands at 27 k-points) on 4 vCPUs.", "r²SCAN+rVV10 single point with band energies, 4 runs (9 atoms, 75 k-points): from 6 s (bands at 162 k-points) to 13 s (bands at 320 k-points) on 16 vCPUs, summing to 35 s.", "BoltzTraP2, band interpolation and Boltzmann transport (9 atoms, 4 bands, 402 irreducible k-points): 5 s on 4 vCPUs (Intel Xeon).", "Together these used 11 vCPU-minutes."]}}